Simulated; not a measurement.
{"title": "GeH₃SiH₃(g) → GeH₃* + SiH₃*, at two bonded surface atoms (bare Ge and bare Ge) on otherwise H-covered Ge(110)", "sort": "dissociative adsorption", "process": "epitaxy on Ge from the vapour, or its doping, pretreatment or contamination", "equation": "GeH₃SiH₃(g) → GeH₃* + SiH₃*", "surface": "H-covered Ge(110): unreconstructed. Each dangling bond bears H, except at the reacting site. The site is two bonded surface atoms (Ge and Ge), which are bare. What it costs to uncover a site isn't counted. In the equation, * marks a group on the surface.", "molecules": ["germylsilane"], "series": [{"series": "dissociative adsorption, as the reaction changes (crystal: Ge; face: (110); cover of the other sites: H; at two bonded surface atoms (bare Ge and bare Ge))", "what_changes": "the reaction", "here": "GeH₃SiH₃(g) → GeH₃* + SiH₃*"}, {"series": "dissociative adsorption, as the crystal changes (reaction: GeH₃SiH₃(g) → GeH₃* + SiH₃*; face: (110); cover of the other sites: H; site: two bonded surface atoms)", "what_changes": "the crystal", "here": "Ge, at two bonded surface atoms (bare Ge and bare Ge)"}, {"series": "dissociative adsorption, as the face changes (reaction: GeH₃SiH₃(g) → GeH₃* + SiH₃*; crystal: Ge; cover of the other sites: H)", "what_changes": "the face", "here": "(110), at two bonded surface atoms (bare Ge and bare Ge)"}], "method": {"slab": "The slab has 5 atomic layers, and was built at the bulk's r²SCAN+rVV10 lattice constants. Its lowest layer is held, as is the underside's ending of H. The top's reconstruction and cover were chosen, and weren't tested against others. For this record DFT relaxed all but the 24 held atoms of the slab's 82 (Ge₆₀H₂₂), in a periodic cell of 12.00 by 11.31 Å at 90° (1.36 nm²) that is 27.5 Å high.", "dft": "Plane-wave PAW DFT in our DFT code, with a cutoff of 510 eV (around which the plane waves fade out), a 2×2 mesh of k-points shifted from Γ by 0.5 and 0.5 of a step, Gaussian smearing of 0.02 eV and a dipole correction. Each gas is one molecule in a box, at the same cutoff. Structures were converged on r²SCAN+rVV10's own forces, to 0.03 eV/Å unless a doubt says otherwise, by our optimiser, in which a learned potential only chooses the next point. Each energy is then a single point with a search for lower electronic states, magnetic ones included. The values in HSE06-D3(BJ), rev-vdW-DF2 and RPBE are such single points on r²SCAN+rVV10's structures, and not those methods' own minima or saddles. RPBE has no dispersion term, so can put a state that dispersion binds, as it does a large adsorbed molecule, far too high.", "search": "Paths were searched with the potential PET-MAD (PET-MAD-S 1.6, learned from r²SCAN without spin), with D3(BJ) added. From 2 choices of reacting atoms it relaxed 108 poses with the bonds half made, tried to climb from 20 of them to saddles, and drove the bonds from 10 other starts, and found 10 paths, repeats included. 4 of the lowest paths were then tried in DFT. The record gives one that runs downhill from the gas if there is one, and otherwise the lowest, preferring those without side reactions. Each saddle has a negative curvature in DFT, and was followed down on both sides. A lower path, or another reaction altogether, may exist. Any barrier between the gas and the path's start wasn't searched for in DFT.", "clusters": "A value “on a cluster” is the slab's in HSE06-D3(BJ), plus the named method's less HSE06-D3(BJ)'s on H18Ge7Si, which is cut from each structure around the reacting atoms, with H on its 10 cut bonds. A gas is its own cluster. Those runs are our DFT code's, all-electron and scalar-relativistic, with the functionals in x2c-TZVPPall with added diffuse functions, and with no counterpoise correction. Whatever the cluster leaves out, such as most of a molecule's binding by dispersion, stays the hybrid's. As a test of the cut, the change from r²SCAN+rVV10 to HSE06-D3(BJ) in the barrier differs by 0.01 eV between cluster and slab, or 1% of that value.", "zero_point_terms": "They are harmonic, from the vibrations of 16 atoms at and around the reacting bonds, with all the others held. Each is for r²SCAN+rVV10's own states, and needn't suit a method whose value is between others.", "warnings": "The optimiser's points go through the program's interface for dynamics, which can warn of a trajectory's energy whenever the search jumps to an unrelated structure. A real change of electronic state at a given structure shows against its single point, and is then listed as a doubt."}, "known_errors": ["This sort of step missed our check against measurements. Against 3 measured activation energies of hydrides' and HCl's sticking on Si(001) and Ge(001), with zero-point terms added and the lowest of our mechanisms for each, r²SCAN+rVV10 was off by 0.33 eV on average (98% of their mean size), and too low in each. On the same structures the error was 0.26 eV (77%) in HSE06-D3(BJ), 0.21 eV (62%) in rev-vdW-DF2, 0.19 eV (57%) in RPBE. An apparent activation energy of sticking is only a rough measure of the saddle's energy from the gas.", "In 94 random steps of this kind, a second search with two to four times the tries found a path more than 0.1 eV lower, or one with no barrier, in 6, where barriers averaged 1.0 eV. Six slower ones hadn't ended, and neither search can find a mechanism that wasn't among its routes.", "On our structures, mostly of non-metals, VASP's single points repeated 133 of r²SCAN+rVV10's barriers to 0.008 eV on average (1% of their mean size), and 159 reaction energies to 0.012 eV (1%). A finer k-mesh moved such values by under 0.01 eV on average (under 1%), and by 0.17 eV at most.", "Energies are electronic ones, extrapolated to no smearing, with no zero-point, thermal or entropy terms and no spin–orbit coupling. They hold for this slab and coverage, and the slab's size wasn't varied for this case."], "doubts": ["Some of these results are doubtful; see the notes after them."], "reacting_bonds": {"site_and_mechanism": "GeH₃ goes to a surface Ge atom and SiH₃ to the other", "bonds_to_form": ["Ge83–Ge4", "Si84–Ge8"], "bonds_to_break": ["Ge83–Si84"]}, "outcome": "One saddle was found on the path.", "values": [{"quantity": "barrier", "definition": "The energy of the saddle less that of the path's start.", "eV": {"r²SCAN+rVV10": 0.58, "HSE06-D3(BJ)": 0.58, "rev-vdW-DF2": 0.67, "RPBE": 0.73, "ωB97M-V on a cluster": 0.71}, "agreement": "The slab's 3 methods with dispersion span 0.09 eV, or 16% of r²SCAN+rVV10's value.", "zero_point_term_to_add_eV": {"r²SCAN+rVV10": -0.05}}, {"quantity": "saddle's energy from the gas", "definition": "The energy of the saddle less that of the reactants apart. It's negative where the saddle lies below the gas's level.", "eV": {"r²SCAN+rVV10": 0.14, "HSE06-D3(BJ)": -0.03, "rev-vdW-DF2": 0.29, "RPBE": 0.95, "ωB97M-V on a cluster": 0.18}, "agreement": "The slab's 3 methods with dispersion lie on both sides of zero, and span 0.32 eV, or 229% of r²SCAN+rVV10's value. RPBE, without dispersion, has the same sign as r²SCAN+rVV10.", "zero_point_term_to_add_eV": {"r²SCAN+rVV10": -0.04}}, {"quantity": "reverse barrier, with further reactions", "definition": "The energy of the saddle less that of the path's end. It isn't that of the equation as written, since other bonds have changed too (in the path's end, Ge4–H89 formed).", "eV": {"r²SCAN+rVV10": 0.63, "HSE06-D3(BJ)": 0.71, "rev-vdW-DF2": 0.56, "RPBE": 0.42, "ωB97M-V on a cluster": 0.87}, "agreement": "The slab's 3 methods with dispersion span 0.15 eV, or 24% of r²SCAN+rVV10's value.", "zero_point_term_to_add_eV": {"r²SCAN+rVV10": -0.02}}, {"quantity": "largest rise", "definition": "Each method's own largest rise from one state to a later one, between the reactants and the products, among the states that it calculated. In r²SCAN+rVV10 it's from the path's start to the saddle.", "eV": {"r²SCAN+rVV10": 0.58, "HSE06-D3(BJ)": 0.58, "rev-vdW-DF2": 0.67, "RPBE": 0.95, "ωB97M-V on a cluster": 0.71}, "agreement": "The slab's 3 methods with dispersion span 0.09 eV, or 16% of r²SCAN+rVV10's value.", "zero_point_term_to_add_eV": {"r²SCAN+rVV10": -0.05}}, {"quantity": "adsorption energy", "definition": "The energy of the path's start less that of the reactants apart. It's negative where the gas binds, before it reacts. Only places near the reacting sites were searched.", "eV": {"r²SCAN+rVV10": -0.44, "HSE06-D3(BJ)": -0.61, "rev-vdW-DF2": -0.38, "RPBE": 0.22, "ωB97M-V on a cluster": -0.53}, "agreement": "The slab's 3 methods with dispersion agree on the sign, and span 0.23 eV, or 52% of r²SCAN+rVV10's value. RPBE, without dispersion, has the opposite sign to r²SCAN+rVV10.", "zero_point_term_to_add_eV": {"r²SCAN+rVV10": 0.01}}, {"quantity": "reaction energy, with further reactions", "definition": "The energy of the path's end less that of the reactants apart. It's negative where the step releases energy. The product is the minimum in which this path ends, and may not be the lowest. It isn't that of the equation as written, since other bonds have changed too (in the path's end, Ge4–H89 formed).", "eV": {"r²SCAN+rVV10": -0.49, "HSE06-D3(BJ)": -0.74, "rev-vdW-DF2": -0.27, "RPBE": 0.53, "ωB97M-V on a cluster": -0.69}, "agreement": "The slab's 3 methods with dispersion agree on the sign, and span 0.47 eV, or 96% of r²SCAN+rVV10's value. RPBE, without dispersion, has the opposite sign to r²SCAN+rVV10.", "zero_point_term_to_add_eV": {"r²SCAN+rVV10": -0.02}}, {"quantity": "reaction energy to the lowest product found", "definition": "The same equation's energy, to the lowest product of a separate search over sites and conformers, which a learned potential proposed and DFT relaxed. No path to that product was calculated. This case's series take this value. Its route or site, before it relaxed: GeH₃ goes to a surface Ge atom and SiH₃ to the other. In it Ge4 is bonded to Si84, Ge7, Ge16 and Ge8; Ge8 is bonded to Ge83, Ge5, Ge20 and Ge4; Ge83 is bonded to H90, H89, H88 and Ge8; Si84 is bonded to H85, H87, H86 and Ge4.", "eV": {"r²SCAN+rVV10": -1.99, "HSE06-D3(BJ)": -2.23, "rev-vdW-DF2": -1.57, "RPBE": -0.78}, "agreement": "The slab's 3 methods with dispersion agree on the sign, and span 0.66 eV, or 33% of r²SCAN+rVV10's value. RPBE, without dispersion, has the same sign as r²SCAN+rVV10."}], "rate_constants": {"about": "log₁₀ of rates in s⁻¹ over one saddle at one site, by harmonic transition-state theory. Each takes its method's energies, and r²SCAN+rVV10's quantum vibrations of the atoms that the zero-point terms cover, with those under 50 cm⁻¹ raised to that. The spread is that of the methods with dispersion. It isn't the whole error, since tunnelling, other paths, anharmonic motion and the other atoms' entropy are left out. None is given where a barrier is too low for the theory, or from a molecule that the method binds by under 3kT. They haven't been checked against measurements, and aren't rates of growth or etching.", "tables": [{"of": "From the gas over the saddle. It's for a free site and an ideal gas at 1 Torr, and holds while adsorbed molecules mostly desorb again. None is given where they would mostly fill the site.", "rates": [{"celsius": 300, "log10_per_second": {"r²SCAN+rVV10": -0.3, "HSE06-D3(BJ)": 1.3, "rev-vdW-DF2": -1.6, "RPBE": -7.4, "ωB97M-V on a cluster": -0.6}, "spread_in_decades": 2.9}, {"celsius": 400, "log10_per_second": {"r²SCAN+rVV10": -0.1, "HSE06-D3(BJ)": 1.3, "rev-vdW-DF2": -1.2, "RPBE": -6.1, "ωB97M-V on a cluster": -0.3}, "spread_in_decades": 2.5}, {"celsius": 500, "log10_per_second": {"r²SCAN+rVV10": 0.1, "HSE06-D3(BJ)": 1.3, "rev-vdW-DF2": -0.8, "RPBE": -5.1, "ωB97M-V on a cluster": -0.1}, "spread_in_decades": 2.1}]}, {"of": "From the path's start over the saddle. The molecule can desorb instead, so this doesn't rank gases by how readily they react.", "rates": [{"celsius": 300, "log10_per_second": {"r²SCAN+rVV10": 7.2, "HSE06-D3(BJ)": 7.2, "rev-vdW-DF2": 6.4, "RPBE": null, "ωB97M-V on a cluster": 6.1}, "spread_in_decades": 1.1}, {"celsius": 400, "log10_per_second": {"r²SCAN+rVV10": 7.9, "HSE06-D3(BJ)": 7.9, "rev-vdW-DF2": 7.2, "RPBE": null, "ωB97M-V on a cluster": 6.9}, "spread_in_decades": 1.0}, {"celsius": 500, "log10_per_second": {"r²SCAN+rVV10": 8.4, "HSE06-D3(BJ)": 8.4, "rev-vdW-DF2": 7.8, "RPBE": null, "ωB97M-V on a cluster": 7.6}, "spread_in_decades": 0.8}]}]}, "notes": ["HSE06-D3(BJ)'s values, and those on a cluster that build on them, are less sure, since the program warned of the path's start (dispersion reference change)."], "states": {"about": "All of these are r²SCAN+rVV10's, unless a key names another method. An atom's number is its place in the cell, and a bonded neighbour is any atom within about 1.3 times the sum of the covalent radii, which at a saddle can be a mere contact. Energies count from the surface before the step, with any arriving gas far away. An imaginary wavenumber is from DFT's curvature along a direction that the optimiser's model gave, so its size is a lower limit. Stiff vibrations are the harmonic ones above 1300 cm⁻¹, of the atoms around the reacting bonds alone. Bader's charges are left out where their basins were doubtful, and on a slab with covalent bonds between like atoms, where their signs can mislead. Löwdin's are on another scale, and are too positive by the electrons that their orbitals miss, as their mean shows. A slab's gap and edges are those of the whole thin slab at its k-points, surface states and underside included, so they aren't the material's own. Those points omit Γ, so they can overstate even the slab's gap, and serve only to compare states. Where a molecule has no bound empty level, its LUMO is a state of its box. The dipole is the whole cell's, and is positive where its positive end is on top.", "in_order": [{"state": "the surface before the step", "is": "a minimum", "stiff_vibrations_per_cm": [2015, 2043], "bonded_neighbours_Å": {"Ge4": "Ge8 2.43, Ge7 2.43, Ge16 2.43", "Ge8": "Ge4 2.43, Ge5 2.50, Ge20 2.57"}, "loewdin_charges_e": {"Ge4": 0.18, "Ge8": -0.08, "mean of all atoms": 0.03}, "gap_eV": {"r²SCAN+rVV10": 0.98, "HSE06-D3(BJ)": 1.33}, "band_edges_from_the_vacuum_eV": {"r²SCAN+rVV10": {"highest_filled": -5.0, "lowest_empty": -4.02}, "HSE06-D3(BJ)": {"highest_filled": -5.14, "lowest_empty": -3.81}}, "dipole_e_Å": -0.06}, {"state": "the arriving gas", "is": "a molecule of GeSiH₆", "lengths_Å": {"Ge83–Si84": 2.36}, "stiff_vibrations_per_cm": [2136, 2145, 2146, 2218, 2227, 2227], "bonded_neighbours_Å": {"Ge83": "H88 1.52, H89 1.52, H90 1.52, Si84 2.36", "Si84": "H87 1.48, H85 1.48, H86 1.48, Ge83 2.36"}, "loewdin_charges_e": {"Ge83": 0.24, "Si84": 0.43, "mean of all atoms": 0.05}, "homo_lumo_gap_eV": {"r²SCAN+rVV10": 7.11, "HSE06-D3(BJ)": 7.27}}, {"state": "the path's start", "is": "a minimum", "energy_eV": -0.44, "lengths_Å": {"Ge83–Ge4": 3.35, "Si84–Ge8": 3.83, "Ge83–Si84": 2.37}, "stiff_vibrations_per_cm": [1788, 2001, 2029, 2129, 2151, 2212, 2239, 2253], "bonded_neighbours_Å": {"Ge4": "Ge16 2.45, Ge7 2.45, Ge8 2.46", "Ge8": "Ge4 2.46, Ge5 2.50, Ge20 2.53", "Ge83": "H88 1.52, H90 1.53, H89 1.58, Si84 2.37", "Si84": "H85 1.48, H87 1.48, H86 1.49, Ge83 2.37"}, "loewdin_charges_e": {"Ge4": 0.19, "Ge8": -0.14, "Ge83": 0.3, "Si84": 0.44, "mean of all atoms": 0.03}, "gap_eV": {"r²SCAN+rVV10": 1.25, "HSE06-D3(BJ)": 1.62}, "dipole_e_Å": 0.26}, {"state": "the saddle", "is": "a saddle", "energy_eV": 0.14, "lengths_Å": {"Ge83–Ge4": 2.83, "Si84–Ge8": 2.59, "Ge83–Si84": 2.55}, "angles_deg": {"Si84–Ge83–Ge4": 92, "Ge83–Si84–Ge8": 80}, "imaginary_wavenumber_per_cm": 154, "stiff_vibrations_per_cm": [1413, 1974, 2011, 2020, 2045, 2058, 2088, 2210], "bonded_neighbours_Å": {"Ge4": "H89 1.69, Ge7 2.44, Ge16 2.44, Ge8 2.47, Ge83 2.83", "Ge8": "Ge5 2.46, Ge4 2.47, Ge20 2.49, Si84 2.59", "Ge83": "H90 1.54, H88 1.55, H89 1.80, Si84 2.55, Ge4 2.83", "Si84": "H85 1.48, H87 1.50, H86 1.52, Ge83 2.55, Ge8 2.59"}, "loewdin_charges_e": {"Ge4": 0.14, "Ge8": -0.08, "Ge83": 0.24, "Si84": 0.43, "mean of all atoms": 0.03}, "gap_eV": {"r²SCAN+rVV10": 1.98, "HSE06-D3(BJ)": 2.37}, "dipole_e_Å": -0.09, "other_bonds_since_the_reactants": "Ge4–H89 formed"}, {"state": "the path's end", "is": "a minimum", "energy_eV": -0.49, "lengths_Å": {"Ge83–Ge4": 2.73, "Si84–Ge8": 2.4, "Ge83–Si84": 3.67}, "stiff_vibrations_per_cm": [1386, 1907, 1934, 2043, 2056, 2214, 2228, 2243], "bonded_neighbours_Å": {"Ge4": "H89 1.67, Ge7 2.44, Ge8 2.44, Ge16 2.45, Ge83 2.73", "Ge8": "Si84 2.40, Ge5 2.44, Ge4 2.44, Ge20 2.46", "Ge83": "H88 1.57, H90 1.57, H89 1.81, Ge4 2.73", "Si84": "H85 1.48, H87 1.48, H86 1.48, Ge8 2.40"}, "loewdin_charges_e": {"Ge4": 0.15, "Ge8": -0.02, "Ge83": 0.01, "Si84": 0.43, "mean of all atoms": 0.03}, "gap_eV": {"r²SCAN+rVV10": 2.06, "HSE06-D3(BJ)": 2.43}, "dipole_e_Å": -0.14, "other_bonds_since_the_reactants": "Ge4–H89 formed"}]}, "structures": {"about": "Positions in Å of the reacting groups and the atoms that hold them, with the vacuum along +z. The slab is periodic in its plane, so two bonded atoms may be printed a cell apart. The minima and saddles are r²SCAN+rVV10's.", "the path's start": "Ge4 2.19 4.55 14.90; Ge5 5.91 4.32 15.20; Ge7 0.02 5.64 15.16; Ge8 4.07 5.96 15.62; Ge16 2.02 2.80 13.19; Ge20 3.97 7.00 13.32; Ge83 1.74 3.08 17.88; Si84 3.08 4.63 19.07; H85 2.57 6.01 18.87; H86 2.95 4.26 20.50; H87 4.49 4.51 18.64; H88 0.24 3.35 17.97; H89 2.06 3.18 16.33; H90 2.03 1.62 18.22", "the saddle": "Ge4 2.02 4.36 15.03; Ge5 5.93 4.28 15.20; Ge7 -0.05 5.65 15.18; Ge8 3.99 5.79 15.41; Ge16 2.00 2.77 13.18; Ge20 4.02 7.06 13.27; Ge83 2.60 3.96 17.77; Si84 3.70 6.25 17.94; H85 2.51 7.13 17.93; H86 3.80 5.73 19.37; H87 4.96 7.08 17.94; H88 1.33 3.71 18.62; H89 1.84 3.26 16.30; H90 3.45 2.69 17.97", "the path's end": "Ge4 1.99 4.28 15.15; Ge5 5.99 4.24 15.20; Ge7 -0.03 5.64 15.20; Ge8 4.00 5.66 15.29; Ge16 2.00 2.81 13.18; Ge20 4.00 7.07 13.27; Ge83 1.89 3.67 17.80; Si84 3.83 6.76 17.41; H85 2.41 6.98 17.76; H86 4.50 5.90 18.42; H87 4.53 8.07 17.36; H88 0.54 2.85 17.82; H89 1.90 2.94 16.14; H90 2.83 2.41 17.94"}, "notes_on_the_results": {"doubts": ["At the path's end one of a fragment's own H atoms bridges to its site. The equation's product has no such bridge, and the way on to it wasn't calculated.", "By the path's end, Ge4–H89 formed too. The equation doesn't show that, and the energies include it.", "Another proposed path, which might be lower, came to nothing in DFT. A fragment took another site first."]}, "run_times": ["relaxations with the learned potential PET-MAD and D3(BJ) (82 atoms): 18 s on 8 vCPUs (Intel Xeon).", "search for the step's paths with the learned potential PET-MAD and D3(BJ) (90 atoms): 2,261 s on 16 vCPUs (AMD EPYC).", "r²SCAN+rVV10 relaxation in our DFT code, with the learned potential PET-MAD choosing the steps, 7 runs (82 to 90 atoms): 68 to 133 s each on 16 vCPUs (AMD EPYC).", "r²SCAN+rVV10 single point in our DFT code, with a search for lower electronic states, 10 runs (82 to 90 atoms): 125 to 262 s each on 16 vCPUs (AMD EPYC, Intel Xeon).", "r²SCAN+rVV10 relaxation of a molecule in our DFT code, with the learned potential PET-MAD choosing the steps (8 atoms): 19 s on 8 vCPUs (AMD EPYC).", "r²SCAN+rVV10 single point of a molecule in our DFT code, with a search for lower electronic states (8 atoms): 21 s on 8 vCPUs (AMD EPYC).", "r²SCAN+rVV10 search for saddles and their ends in our DFT code, with the learned potential PET-MAD choosing the steps (90 atoms): 5,448 s on 16 vCPUs (Intel Xeon).", "rev-vdW-DF2 single point of a molecule in our DFT code, with a search for lower electronic states (8 atoms): 23 s on 8 vCPUs (Intel Xeon).", "RPBE single point of a molecule in our DFT code, with a search for lower electronic states (8 atoms): 13 s on 8 vCPUs (Intel Xeon).", "HSE06-D3(BJ) single point of a molecule in our DFT code, with a search for lower electronic states (8 atoms): 26 s on 8 vCPUs (Intel Xeon).", "rev-vdW-DF2 single point in our DFT code, with a search for lower electronic states, 2 runs (82 to 90 atoms): 121 to 182 s each on 16 vCPUs (AMD EPYC).", "RPBE single point in our DFT code, with a search for lower electronic states, 2 runs (82 to 90 atoms): 82 to 160 s each on 16 vCPUs (AMD EPYC, Intel Xeon).", "HSE06-D3(BJ) single point in our DFT code, with a search for lower electronic states (82 atoms): 23 s on one H200.", "rev-vdW-DF2 single points on 3 structures in our DFT code, with a search for lower electronic states (90 atoms): 754 s on 16 vCPUs (Intel Xeon).", "RPBE single points on 3 structures in our DFT code, with a search for lower electronic states (90 atoms): 1,257 s on 16 vCPUs (Intel Xeon).", "HSE06-D3(BJ) single points on 3 structures in our DFT code, with a search for lower electronic states (90 atoms): 78 s on one H100.", "r²SCAN+rVV10 force constants by finite differences in our DFT code, 4 runs (82 to 90 atoms): 974 to 4,567 s each on 16 vCPUs (AMD EPYC, Intel Xeon).", "r²SCAN+rVV10 force constants by finite differences in our DFT code (8 atoms): 204 s on 8 vCPUs (Intel Xeon).", "search for the lowest product with the learned potential PET-MAD and D3(BJ) (90 atoms): 221 s on 16 vCPUs (Intel Xeon).", "HSE06-D3(BJ) single point in our DFT code, with a search for lower electronic states (90 atoms): 24 s on one H100.", "ωB97M-V single point in our DFT code, with a search for lower electronic states (90 atoms): 66 s on one H100.", "single points of a molecule or a capped cluster in HSE06-D3(BJ), ωB97M-V, r²SCAN+rVV10, in a triple-zeta basis, in our DFT code, 5 runs (8 to 26 atoms): 7 to 76 s each on 8 vCPUs (AMD EPYC, Intel Xeon)."]}